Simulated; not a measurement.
{"formula": "WMoS4", "space_group": "Amm2", "property": "point defect", "of": {"defect": "interstitial Mo"}, "method": {"name": "HSE06 supercell at one k-point, with the atoms held where r²SCAN+rVV10 left them after a search in PBEsol, and corrected for its size, with a higher spin's energy counted from its closed shell's by a second code", "program": "VASP 6.6.1, with our DFT code for the band gap and the permittivities, our DFT code for the energy of a higher spin against its closed shell, and pydefect 0.10.1 for the correction", "known_error": "This sort of defect wasn't checked systematically, but donors' levels deeper than 0.1 eV were 0.3 eV from measured ones on average, and anion vacancies' 0.5 eV. None of those checks against measurement had a state whose energy was counted from its closed shell's by a second code, as one is here."}, "notes": ["Charges from +4 to −4 were calculated, in a supercell of 54 atoms whose images lie 9.5 Å apart. There, at one mean-value k-point, away from Γ, VASP relaxed 28 defect structures with PBEsol, and then, with r²SCAN+rVV10, the best at each charge that the defect held. A relaxation stops, often at its first step in the second functional, once it is predicted to gain under 4 meV more in the first or 8 meV in the second, and that gain is counted. One that runs out of steps may have up to 50 meV left. The size correction (after Kumagai and Oba) uses a static permittivity of 5.3 to 14.0 by axis.", "Where Mo has a partly filled d or f shell, its levels are less sure, since its structures and spins are r²SCAN's, and a hybrid too can misplace such a shell.", "The remaining notes are on the crystal's structure and ground state.", "The gap in r²SCAN+rVV10 is typically 20 to 30% too narrow, by our tests."], "caution": "Some of these results are doubtful; see the notes after them.", "structure": {"cell": {"a": 3.179, "b": 12.642, "c": 5.488}, "sites": [["W", "2a", 0, 0, 0], ["Mo", "2b", 0.5, 0, 0.4978], ["S", "4d", 0, 0.1233, 0.3319], ["S", "4e", 0.5, 0.1231, 0.8329]], "relaxed_in": "r²SCAN+rVV10", "starting_structure": "a calculated one from the Open Quantum Materials Database"}, "values": {"host_band_gap_eV": 1.53, "stable_charges": [2, 1, 0, -1], "transition_levels": [{"charges": "+2/+1", "above_valence_band_eV": 0.52, "below_conduction_band_eV": 1.01}, {"charges": "+1/0", "above_valence_band_eV": 1.15, "below_conduction_band_eV": 0.39}, {"charges": "0/-1", "above_valence_band_eV": 1.44, "below_conduction_band_eV": 0.09}]}, "ground_state": {"method": "r²SCAN+rVV10", "program": "our DFT code", "energy_above_hull_meV_per_atom": 3, "magnetic_order": "none"}, "notes_on_the_results": {"notes": ["VASP then ran HSE06 on six of the defect's structures and on the perfect cell, with the atoms held. Those are the states that were stable in r²SCAN or might become so, and the hybrid hasn't tested any other charge. The valence-band top is the perfect cell's highest level, moved by r²SCAN's step from its k-point to the true top, and the gap of 1.5 eV is HSE06's by our DFT code. These values leave out spin–orbit coupling, which narrows the ground state's gap by 0.04 eV.", "As the Fermi level rises through the gap, the defect's charge goes from +2 to +1, then 0, then −1. (+2/+1) lies 0.52 eV above the valence-band top and 1.01 eV below the conduction-band bottom. (+1/0) lies 1.15 eV above the valence-band top and 0.39 eV below the conduction-band bottom. (0/−1) lies 1.44 eV above the valence-band top and 0.09 eV below the conduction-band bottom.", "At a charge of +2, with two unpaired electrons and 69% of the atoms' spin on one Mo, it has 6 S at 2.31 to 2.78 Å. At a charge of +1, with one unpaired electron and 60% of the atoms' spin on one Mo, it has 4 S at 2.29 to 2.36 Å. At a charge of 0, it has 4 S at 2.27 to 2.33 Å. At a charge of −1, with one unpaired electron and 74% of the atoms' spin on four Mo, it has 4 S at 2.28 Å.", "Where a closed shell's last filled and first empty orbitals lay close in energy and were at least partly localised, our DFT code relaxed it in r²SCAN+rVV10 both without spin and as a triplet. For the charge of +2, where they lay 0.60 eV apart, the triplet was then relaxed in VASP too, and there it lies 0.10 eV lower than the closed shell, and so takes its place. So the spin at +2 is unsure in r²SCAN+rVV10. The same test on that triplet gave a quintet, which lies 0.05 eV higher than the triplet. So the spin at +2 is unsure in r²SCAN+rVV10. For the charge of 0, where they lay 0.39 eV apart, the triplet was then relaxed in VASP too, and there it lies 0.03 eV higher than the closed shell. So the spin at 0 is unsure in r²SCAN+rVV10. For the charge of −2, where they lay 0.27 eV apart, the triplet lies 0.13 eV higher than the closed shell once the spread carriers have moved with the band edges (0.01 eV lower before). So the spin at −2 is unsure in r²SCAN+rVV10. Our DFT code then ran HSE06 on both spins, each held at its own structure in r²SCAN+rVV10. The higher spin's energy is VASP's for the closed shell plus our DFT code's difference, and its atoms' spins are our DFT code's, by Hirshfeld's partition. In HSE06 the triplet at +2 is 0.11 eV lower than the closed shell, and takes its place. That is too near for HSE06 to settle the spin. In HSE06 the quintet at +2 is 0.10 eV lower than the closed shell. In HSE06 the triplet at 0 is 0.02 eV higher than the closed shell. That is too near for HSE06 to settle the spin. In HSE06 the triplet at −2 is 0.06 eV lower than the closed shell, but the closed shell is kept, since the other's wide orbital gains too much by exchange with itself in so small a cell. That is too near for HSE06 to settle the spin. At the closed shell's structure instead, the triplet lies 0.01 eV higher than the closed shell. No state with opposed spins and no net moment was sought.", "Each charge's spin was chosen in PBEsol, unless a triplet was run as above, and at a k-point that splits degenerate levels, so a higher one may be the true one. Only its likeliest places were calculated, so a lower one may have been missed. Only the nearest neighbours are listed, so longer bonds may be left out.", "The level (0/−1) lies so near the conduction-band bottom that the charge −1 may not be stable.", "The remaining notes are on the crystal's structure and ground state.", "The crystal's relaxation moved far from the starting structure."]}, "run_times": {"this_property": ["Our DFT code, r²SCAN single point, 2 runs (6 atoms): 4 s (105 k-points) and 7 s (324 k-points) on 4 vCPUs (AMD EPYC).", "Our DFT code, r²SCAN single point with band energies, 4 runs (6 atoms): from 5 s (105 k-points, bands at 39 k-points) to 9 s (243 k-points, bands at 4 k-points) on 4 vCPUs (AMD EPYC), summing to 31 s.", "Our DFT code, HSE06 single point with band energies (6 atoms, 150 k-points, bands at 4 k-points): 50 s on 16 vCPUs (AMD EPYC).", "Our DFT code, r²SCAN DFPT Γ-point phonons, permittivity and Born charges with their ground state (6 atoms, 168 k-points, further k-points of its own for the field's response): 18 s on 16 vCPUs (AMD EPYC).", "pydefect, finite-size charge corrections, 46 runs: 1 to 4 s each on 4 vCPUs (AMD EPYC), summing to 1.8 min.", "Our DFT code, r²SCAN+rVV10 relaxation of a supercell's atoms, to compare its spins, 8 runs (55 atoms, 1 k-point): from 26 s (1 step) to 5.7 min (spin-polarised, 3 steps) on 4 vCPUs (Intel Xeon), summing to 17 min.", "Our DFT code, HSE06 single point of a supercell, to compare its spins, 8 runs (55 atoms, 1 k-point): from 2.6 min to 9.0 min (spin-polarised) on 4 vCPUs (Intel Xeon), summing to 42 min.", "Its runs, timed or not, include those on the perfect crystal, and the semilocal search for the defect's structures."]}}